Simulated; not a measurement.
{"formula": "LaYCo2Sn2C", "space_group": "Cm", "property": "optical response and colour of a metal", "method": {"name": "r²SCAN", "program": "dft", "known_error": "In our tests on 21 metals, its reflectance near 633 nm missed the measured one by 4 percentage points in the median, but by 19 to 28 in copper, TiN and AuAl₂, and in an earlier test by 38 in VN."}, "notes": ["The spectrum is that of independent particles, without local fields or spin–orbit coupling. The free electrons' damping isn't calculated, but taken as 0.1 eV. The transitions between bands are smeared by 0.1 eV, and their lifetimes, which would smooth peaks and dips, are left out.", "A reflectance is a flat surface's at normal incidence, and the colour is that of its mirror reflection in daylight. They and ε are means over polarisations. The film is free-standing and has that mean ε, and the sunlight is AM1.5G. The sphere is far smaller than the wavelength, and a value for a range is a mean over photon energy.", "r²SCAN misplaces the f levels of La, so the transitions from or to them are unreliable.", "The lowest plasmon is taken as the first energy at which ε₁ rises through zero with an ε₂ under 2, or under 5 if that zero is sharp. The strongest peak of energy loss can lie far higher. Over 8 eV ε₁ often grazes zero, so the plasmon can be many eV wide, and another zero could have counted. Its energy hasn't been tested against measurement.", "The remaining notes are on the crystal's structure and ground state.", "r²SCAN puts the magnetic metals Cr, Fe and Co too low in energy beside many of their compounds, so one that has been made can seem unstable, most of all where that element is among its competing phases."], "values": {"unscreened_plasma_energy_of_free_electrons_eV": 3.34, "least_unscreened_plasma_energy_over_polarisations_eV": 2.56, "polarisation_of_plasmon_and_onset": "in the direction in which the crystal conducts best", "lowest_plasmon_eV": 14.15, "interband_onset_eV": null, "reflectance_percent": {"450 nm": 44, "550 nm": 46, "633 nm": 48, "650 nm": 49}, "permittivity_at_633_nm": {"ε1": 3.0, "ε2": 17}, "interband_ε2": {"0.5 eV": 34, "0.75 eV": 23, "1 eV": 17, "1.25 eV": 20, "1.5 eV": 20, "2 eV": 16, "3 eV": 11, "5 eV": 10}, "colour_CIELAB": {"L*": 73, "a*": 1, "b*": 2, "C*": 2}, "sunlight_absorbed_by_an_opaque_piece_percent": 51, "daylight_through_a_10_nm_film_percent": 29, "width_of_hyperbolic_range_eV": 0.0, "absorption_of_a_small_sphere_in_water_um2_per_um3": {"400 to 700 nm": 16, "700 to 1350 nm": 5.8}, "mean_interband_ε2_from_800_to_2500_nm": 22}, "structure": {"cell": {"a": 10.969, "b": 4.276, "c": 7.277, "beta": 126.28}, "sites": [["La", "2a", 0, 0, 0], ["Y", "2a", 0.1148, 0, 0.6538], ["Co", "2a", 0.3804, 0, 0.5858], ["Co", "2a", 0.7429, 0, 0.0695], ["Sn", "2a", 0.3888, 0, 0.2364], ["Sn", "2a", 0.7319, 0, 0.4271], ["C", "2a", 0.565, 0, 0.8205]], "relaxed_in": "r²SCAN", "starting_structure": "a calculated one from the Open Quantum Materials Database"}, "ground_state": {"method": "r²SCAN", "program": "dft", "energy_above_hull_meV_per_atom": 78, "magnetic_order": "none"}, "notes_on_the_results": {"notes": ["The free electrons' plasma energy is 3.34 eV (3.7 along b, 3.6 nearly perpendicular to the bc plane and 2.6 at 3° from c). The plasmon is given for light polarised in the direction in which the crystal conducts best. That polarisation's ε₁ first rises through zero at 1.01 eV, but with an ε₂ of 13 that is too damped to count as a plasmon. The lowest zero that is sharp, or has little loss, is the plasmon at 14.15 eV.", "Up to 8 eV, the mean ε₂ of the transitions between bands has local peaks of 35 at 0.4 eV and 21 at 1.4 eV. For light polarised in the direction in which the crystal conducts best, the ε₂ of the transitions between bands is already over 1 at 0.3 eV, the lowest energy that is looked at, so no onset is given. A clear window, in which it stays under 1 just above the plasmon, is looked for only where the plasmon lies under 5 eV.", "At 633 nm, depending on the polarisation, the reflectance runs from 46 to 51%, a contrast of 5 points.", "The absorption of a small sphere of it in water has no strong, clear peak between 0.5 and 5 eV, but rises to 47 μm² per μm³ by 5 eV. The sphere's plasmon needs ε₁ near −3.5 and a small ε₂.", "From 3.10 eV to 5.06 eV, ε₁ is negative for one polarisation and positive for another, and that is the widest of several such stretches. But to count as hyperbolic it has to be larger in size than ε₂ in both, and no such range is 0.05 eV wide. Within that stretch it comes nearest at 3.79 eV, where ε is −1.5 + 11i nearly perpendicular to the bc plane and 1.3 + 9.0i along b."]}, "run_times": {"this_property": ["r²SCAN single point with independent-particle optics (7 atoms, 400 k-points, 113 bands, k·p interpolation between the k-points): 2.4 min on 4 vCPUs (AMD EPYC)."]}}